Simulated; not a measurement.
{"material": "amorphous SiO₂/largely crystalline HfO₂ with an oxide layer of 75% Po and 25% In", "family": "dipole layers between amorphous silica and largely crystalline hafnia", "design": {"dopant": "Po", "codopant": "In", "share": 25}, "added_cations_1e14_per_cm2": {"In": 1.81, "Po": 5.44}, "method": "Learned potentials made this structure. NEP89 quenched the two films, and PET-MAD relaxed them, and then, with every mass set to 25 u, melted the middle of the stack at 5000 K, held it at 3200 K for 4.5 ps, cooled it to 1400 K in 9 ps and then to 100 K, and relaxed it. r²SCAN at 500 eV (PAW, Γ point, dipole correction) then relaxed it for up to 12 steps, towards 0.12 eV/Å. Atoms tagged 0 stayed where the potentials put them, and those tagged 2 moved as one body. The undoped stacks' and crystalline oxides' values were calculated beforehand in the DFT code, with the same PAW files. A threshold shift is the vacuum step of a blank, which is the same stack with a layer of HfO₂, less this stack's.", "check_against_measurements": "This method missed its check: for six elements, differences between mean shifts were 0.32 V off, where 0.25 was allowed and predicting no change gives 0.44. That supports a large change's direction, and not its size. The other quantities are unchecked. No measured shift was compared for In. No measured shift was compared for Po.", "limits": "There is no silicon channel, gate metal or fixed charge, and the layer was put at the interface by hand. The potentials have no explicit long-range electrostatics. PET-MAD's energies favour large dipoles more than r²SCAN's do, so it probably exaggerates differences between layers. The slab's free faces can set its gap. The melt's height is fixed by an assumed volume for each oxide, which the added thickness mostly repeats.", "note": "This is one small glass. Its step scatters from glass to glass by 0.6 to 1.2 V, depending on the layer, so only the mean of many is a prediction. A state's shares are as the DFT code divides it among the atoms, and another division would give other shares.", "zero_of_the_shifts": "The blank only adds HfO₂ to HfO₂, which should shift nothing, yet its vacuum step lies 0.26 ± 0.05 V from that of the stack with no layer, for an unknown cause. So the zero of these shifts is unsure by about that much, and those from the blank were mostly more negative than the measured ones.", "threshold_shift_of_all_cells_V": {"mean": -0.716, "standard_error": 0.068, "cells": 125, "mean_from_the_stack_with_no_layer": -0.455}, "r2SCAN": {"vacuum_step_hafnia_less_silica_eV": -1.299, "slab_gap_eV": 3.521, "highest_filled_state_shares": {"Si": 0.0, "O": 0.92, "Hf": 0.04, "Po": 0.04, "In": 0.01}, "lowest_empty_state_shares": {"Si": 0.01, "O": 0.5, "Hf": 0.04, "Po": 0.42, "In": 0.03}, "threshold_shift_V": -0.48, "largest_force_left_eV_per_angstrom": 0.101, "dopants": {"In": {"effective_coordination_number": 5.37, "oxygen_bond_angstrom": 2.168, "share_of_its_oxygens_on_Si": 0.27, "share_of_its_oxygens_on_Hf": 0.73}, "Po": {"effective_coordination_number": 3.7, "oxygen_bond_angstrom": 2.077, "share_of_its_oxygens_on_Si": 0.5, "share_of_its_oxygens_on_Hf": 0.36}}, "Si_O_Si_bridges": 40, "oxygens_on_one_Si": 16, "O_O_bonds": 0}, "structure_from_the_learned_potentials": {"cell_angstrom": [10.5, 10.5, 30.0], "elements": "Si O O Si O O O O O O O O O O Si O O O O Si O Si O Si O O O Si O O Si O Si Si O O O O O Si O O Si Si Si Si Si O O O O O O Si Si O O O Si Si Si Si O O O O O O Si Si O O O O O Hf O O Hf Hf O O O Hf Hf O Hf O Hf O O Hf O O O O O O O O O O Hf Hf O Hf O Hf Hf Hf O O Hf O O O O O O O O Hf O O O O O O Hf O O Hf O Hf Hf O Hf O Hf Hf Hf O O O O O O Po O O O O Po Po In O Po O Po O O O O Po In O O", "tags": "01100000110010110111111101010010011001101110101111100110110000110000011012222112121222122211122222122121112111112111221112112121122211112221212211111111111111111111111", "positions_angstrom": [[5.218, 5.362, 8.252], [1.354, 6.032, 11.839], [8.395, 3.885, 9.573], [4.324, 3.213, 6.364], [1.137, 1.319, 6.179], [6.629, 0.207, 6.382], [0.399, 10.289, 8.334], [4.559, 6.758, 7.693], [0.548, 4.317, 9.769], [5.182, 9.105, 13.198], [2.836, 3.386, 5.722], [2.194, 7.564, 6.909], [0.908, 8.115, 10.122], [7.838, 1.337, 8.499], [1.013, 2.803, 9.476], [9.572, 6.229, 10.367], [4.456, 1.588, 6.492], [9.185, 9.395, 10.165], [5.982, 6.814, 12.006], [0.411, 8.194, 15.783], [5.37, 5.418, 9.842], [4.424, 9.815, 9.689], [3.688, 0.297, 10.715], [7.336, 2.928, 12.411], [0.028, 6.51, 5.761], [9.963, 7.93, 12.258], [10.154, 7.907, 7.914], [0.273, 7.026, 11.174], [5.563, 3.87, 5.487], [4.366, 4.037, 7.786], [2.532, 0.353, 17.33], [4.326, 9.26, 6.541], [7.028, 4.199, 6.189], [9.609, 4.952, 9.381], [1.811, 2.57, 18.93], [3.38, 8.829, 8.905], [7.637, 2.713, 6.398], [5.479, 8.923, 10.521], [3.546, 2.248, 12.593], [1.472, 2.885, 6.458], [3.93, 5.13, 12.043], [7.526, 8.896, 12.168], [5.992, 8.44, 11.975], [0.607, 7.782, 6.591], [2.642, 5.803, 12.832], [0.201, 0.11, 6.712], [9.05, 9.2, 11.8], [6.454, 4.239, 11.945], [7.673, 5.219, 15.864], [7.889, 2.036, 11.155], [8.926, 2.171, 18.636], [1.792, 2.91, 8.05], [9.182, 0.542, 6.401], [5.427, 5.403, 11.454], [8.527, 2.256, 9.673], [9.522, 5.233, 7.81], [8.437, 3.368, 13.537], [1.983, 2.241, 10.602], [10.381, 8.952, 9.146], [7.81, 1.194, 6.897], [5.103, 0.162, 6.934], [3.623, 8.076, 7.48], [10.12, 1.952, 9.548], [9.463, 0.042, 12.62], [5.194, 0.178, 8.541], [0.514, 9.245, 5.877], [6.644, 5.122, 7.484], [0.252, 3.848, 5.985], [9.777, 5.136, 6.223], [2.756, 1.247, 11.61], [2.333, 4.853, 14.104], [8.309, 4.967, 5.502], [3.84, 1.971, 20.412], [5.427, 8.518, 22.688], [5.428, 5.799, 22.504], [1.93, 7.054, 24.085], [1.93, 5.8, 22.504], [5.956, 1.971, 18.586], [8.926, 6.106, 20.426], [5.425, 1.798, 24.077], [10.14, 3.612, 16.681], [3.675, 0.505, 24.442], [7.223, 1.999, 20.714], [7.176, 9.636, 22.974], [0.178, 4.391, 22.991], [1.924, 3.273, 22.695], [3.757, 8.669, 19.161], [7.174, 2.945, 24.511], [8.924, 1.798, 24.079], [8.927, 3.276, 22.698], [1.318, 0.9, 16.421], [8.427, 3.339, 15.557], [5.535, 4.569, 18.91], [7.176, 8.2, 24.507], [1.92, 0.55, 22.49], [8.931, 5.804, 22.51], [8.924, 0.551, 22.49], [1.929, 8.52, 22.687], [1.946, 7.748, 18.943], [0.175, 2.945, 24.513], [5.425, 0.547, 22.489], [7.296, 8.379, 16.974], [3.677, 4.388, 22.984], [1.959, 1.138, 20.439], [0.179, 4.665, 20.804], [5.345, 6.022, 20.358], [3.679, 8.202, 24.506], [1.906, 6.109, 20.33], [7.221, 3.474, 19.283], [0.052, 3.563, 19.017], [7.218, 9.885, 20.786], [3.671, 7.21, 20.646], [5.428, 7.052, 24.086], [3.722, 9.937, 20.786], [7.123, 7.141, 20.561], [8.782, 4.746, 18.934], [7.174, 0.503, 24.446], [3.68, 5.757, 24.458], [1.891, 10.414, 18.812], [0.086, 2.019, 20.578], [0.169, 9.96, 20.814], [3.678, 9.636, 22.97], [3.063, 7.324, 13.18], [3.537, 4.718, 20.684], [7.178, 5.757, 24.464], [6.253, 1.962, 13.158], [8.928, 8.523, 22.696], [7.168, 4.666, 20.92], [8.924, 0.847, 20.412], [5.428, 3.272, 22.692], [0.185, 5.757, 24.467], [1.924, 1.798, 24.078], [8.984, 7.536, 18.948], [5.496, 0.803, 20.382], [7.164, 8.536, 19.049], [5.512, 9.974, 18.824], [0.179, 9.638, 22.972], [0.172, 0.503, 24.447], [8.93, 7.055, 24.092], [0.149, 8.655, 19.232], [7.177, 4.39, 22.989], [3.732, 1.502, 17.517], [3.675, 2.946, 24.507], [0.182, 8.201, 24.506], [5.359, 7.46, 18.824], [4.373, 1.057, 15.037], [3.3, 4.245, 16.756], [7.514, 7.179, 15.377], [1.811, 7.323, 15.856], [5.186, 7.113, 15.341], [9.69, 7.19, 15.472], [6.532, 2.625, 16.023], [3.868, 8.426, 14.678], [5.625, 0.861, 16.844], [3.697, 3.485, 18.764], [0.671, 9.28, 14.557], [4.697, 2.818, 14.162], [0.12, 9.05, 17.129], [0.35, 0.674, 13.96], [9.032, 1.279, 15.449], [1.771, 0.291, 12.466], [1.366, 5.157, 18.539], [3.444, 9.522, 17.06], [1.576, 5.088, 16.213], [9.821, 0.63, 17.192], [0.189, 7.201, 20.715], [8.934, 10.084, 18.804]]}, "structure_after_r2SCAN": {"cell_angstrom": [10.5, 10.5, 30.0], "elements": "Si O O Si O O O O O O O O O O Si O O O O Si O Si O Si O O O Si O O Si O Si Si O O O O O Si O O Si Si Si Si Si O O O O O O Si Si O O O Si Si Si Si O O O O O O Si Si O O O O O Hf O O Hf Hf O O O Hf Hf O Hf O Hf O O Hf O O O O O O O O O O Hf Hf O Hf O Hf Hf Hf O O Hf O O O O O O O O Hf O O O O O O Hf O O Hf O Hf Hf O Hf O Hf Hf Hf O O O O O O Po O O O O Po Po In O Po O Po O O O O Po In O O", "tags": "01100000110010110111111101010010011001101110101111100110110000110000011012222112121222122211122222122121112111112111221112112121122211112221212211111111111111111111111", "positions_angstrom": [[5.218, 5.362, 8.252], [1.282, 5.966, 11.765], [8.38, 3.873, 9.58], [4.324, 3.213, 6.364], [1.137, 1.319, 6.179], [6.629, 0.207, 6.382], [0.399, 10.289, 8.334], [4.559, 6.758, 7.693], [0.523, 4.295, 9.77], [5.148, 9.043, 13.204], [2.836, 3.386, 5.722], [2.194, 7.564, 6.909], [0.902, 8.117, 10.123], [7.838, 1.337, 8.499], [0.992, 2.787, 9.459], [9.533, 6.231, 10.326], [4.456, 1.588, 6.492], [9.135, 9.345, 10.118], [5.878, 6.761, 12.043], [0.301, 8.092, 15.58], [5.372, 5.43, 9.83], [4.432, 9.807, 9.684], [3.756, 0.306, 10.734], [7.242, 2.876, 12.353], [0.028, 6.51, 5.761], [9.923, 7.902, 12.222], [10.154, 7.907, 7.914], [0.236, 7.01, 11.136], [5.563, 3.87, 5.487], [4.366, 4.037, 7.786], [2.395, 0.256, 17.133], [4.326, 9.26, 6.541], [7.028, 4.199, 6.189], [9.59, 4.936, 9.372], [1.647, 2.5, 18.719], [3.38, 8.829, 8.905], [7.637, 2.713, 6.398], [5.458, 8.87, 10.503], [3.314, 2.194, 12.66], [1.472, 2.885, 6.458], [3.87, 5.013, 11.956], [7.483, 8.781, 12.149], [5.935, 8.386, 11.963], [0.607, 7.782, 6.591], [2.574, 5.696, 12.728], [0.201, 0.11, 6.712], [8.984, 9.144, 11.744], [6.409, 4.22, 11.921], [7.561, 5.106, 15.746], [7.818, 1.99, 11.115], [8.764, 2.09, 18.364], [1.792, 2.91, 8.05], [9.182, 0.542, 6.401], [5.372, 5.362, 11.43], [8.51, 2.247, 9.668], [9.522, 5.233, 7.81], [8.366, 3.286, 13.458], [1.982, 2.191, 10.542], [10.381, 8.952, 9.146], [7.81, 1.194, 6.897], [5.103, 0.162, 6.934], [3.623, 8.076, 7.48], [10.101, 1.939, 9.558], [9.355, 0.005, 12.537], [5.194, 0.178, 8.541], [0.514, 9.245, 5.877], [6.644, 5.122, 7.484], [0.252, 3.848, 5.985], [9.777, 5.136, 6.223], [2.697, 1.176, 11.565], [2.242, 4.738, 13.978], [8.309, 4.967, 5.502], [3.662, 1.89, 20.207], [5.256, 8.459, 22.459], [5.257, 5.74, 22.275], [1.759, 6.994, 23.856], [1.758, 5.741, 22.275], [5.779, 1.891, 18.399], [8.77, 6.027, 20.203], [5.254, 1.739, 23.848], [10.112, 3.537, 16.501], [3.504, 0.446, 24.213], [7.064, 1.936, 20.488], [7.005, 9.577, 22.745], [0.006, 4.332, 22.762], [1.753, 3.214, 22.466], [3.617, 8.57, 18.95], [7.003, 2.886, 24.282], [8.753, 1.739, 23.851], [8.756, 3.217, 22.47], [1.223, 0.807, 16.17], [8.351, 3.221, 15.454], [5.379, 4.492, 18.677], [7.005, 8.141, 24.278], [1.749, 0.49, 22.261], [8.76, 5.745, 22.281], [8.753, 0.492, 22.262], [1.758, 8.461, 22.458], [1.796, 7.666, 18.735], [0.004, 2.886, 24.284], [5.254, 0.488, 22.261], [7.153, 8.279, 16.75], [3.506, 4.329, 22.755], [1.769, 1.06, 20.225], [0.015, 4.607, 20.571], [5.198, 5.939, 20.132], [3.507, 8.142, 24.277], [1.751, 6.045, 20.122], [7.056, 3.405, 19.05], [-0.111, 3.482, 18.808], [7.061, 9.821, 20.56], [3.526, 7.132, 20.434], [5.257, 6.993, 23.857], [3.533, 9.867, 20.541], [6.966, 7.075, 20.346], [8.622, 4.666, 18.7], [7.003, 0.444, 24.218], [3.509, 5.697, 24.23], [1.654, 10.356, 18.576], [-0.105, 1.958, 20.347], [0.003, 9.905, 20.588], [3.507, 9.577, 22.741], [3.036, 7.211, 13.055], [3.371, 4.643, 20.445], [7.007, 5.698, 24.235], [6.107, 1.953, 13.07], [8.757, 8.464, 22.467], [7.002, 4.602, 20.678], [8.742, 0.771, 20.196], [5.256, 3.213, 22.463], [0.014, 5.698, 24.238], [1.753, 1.739, 23.849], [8.834, 7.448, 18.731], [5.32, 0.73, 20.173], [7.014, 8.448, 18.838], [5.365, 9.881, 18.618], [0.008, 9.579, 22.743], [0.001, 0.444, 24.218], [8.759, 6.996, 23.863], [-0.001, 8.573, 19.03], [7.006, 4.331, 22.76], [3.598, 1.369, 17.372], [3.504, 2.887, 24.278], [0.011, 8.142, 24.277], [5.21, 7.36, 18.599], [4.289, 1.034, 14.93], [3.15, 4.092, 16.562], [7.395, 7.034, 15.212], [1.692, 7.212, 15.668], [5.071, 6.932, 15.217], [9.57, 7.094, 15.273], [6.479, 2.524, 15.93], [3.777, 8.267, 14.58], [5.503, 0.787, 16.683], [3.553, 3.378, 18.562], [0.595, 9.208, 14.399], [4.567, 2.795, 14.078], [-0.012, 8.947, 16.927], [0.288, 0.592, 13.816], [8.991, 1.192, 15.26], [1.679, 0.17, 12.313], [1.196, 5.099, 18.304], [3.286, 9.408, 16.89], [1.439, 4.981, 16.074], [9.738, 0.524, 17.016], [0.033, 7.14, 20.504], [8.767, 10.0, 18.58]]}, "run_times": ["melt and quench of 2 cells with the learned potential PET-MAD, 64 runs (167 atoms): 2,156 to 4,934 s each on 4 vCPUs (AMD EPYC, Intel Xeon).", "r²SCAN relaxation, 125 runs (167 atoms): 555 to 2,486 s each on 16 vCPUs (AMD EPYC, Intel Xeon).", "HSE06 single point, 4 runs (167 atoms): 668 to 1,699 s each on 16 vCPUs (AMD EPYC, Intel Xeon)."]}